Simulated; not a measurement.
{"material": "amorphous SiO₂/largely crystalline HfO₂ with an oxide layer of 75% Mg and 25% Li", "family": "dipole layers between amorphous silica and largely crystalline hafnia", "design": {"dopant": "Mg", "codopant": "Li", "share": 25}, "added_cations_1e14_per_cm2": {"Li": 1.81, "Mg": 5.44}, "method": "Learned potentials made this structure. NEP89 quenched the two films, and PET-MAD relaxed them, and then, with every mass set to 25 u, melted the middle of the stack at 5000 K, held it at 3200 K for 4.5 ps, cooled it to 1400 K in 9 ps and then to 100 K, and relaxed it. r²SCAN at 500 eV (PAW, Γ point, dipole correction) then relaxed it for up to 12 steps, towards 0.12 eV/Å. Atoms tagged 0 stayed where the potentials put them, and those tagged 2 moved as one body. The undoped stacks' and crystalline oxides' values were calculated beforehand in the DFT code, with the same PAW files. A threshold shift is the vacuum step of a blank, which is the same stack with a layer of HfO₂, less this stack's.", "check_against_measurements": "This method missed its check: for six elements, differences between mean shifts were 0.32 V off, where 0.25 was allowed and predicting no change gives 0.44. That supports a large change's direction, and not its size. The other quantities are unchecked. No measured shift was compared for Li.", "limits": "There is no silicon channel, gate metal or fixed charge, and the layer was put at the interface by hand. The potentials have no explicit long-range electrostatics. PET-MAD's energies favour large dipoles more than r²SCAN's do, so it probably exaggerates differences between layers. The slab's free faces can set its gap. The melt's height is fixed by an assumed volume for each oxide, which the added thickness mostly repeats.", "note": "This is one small glass. Its step scatters from glass to glass by 0.6 to 1.2 V, depending on the layer, so only the mean of many is a prediction. A state's shares are as the DFT code divides it among the atoms, and another division would give other shares.", "zero_of_the_shifts": "The blank only adds HfO₂ to HfO₂, which should shift nothing, yet its vacuum step lies 0.26 ± 0.05 V from that of the stack with no layer, for an unknown cause. So the zero of these shifts is unsure by about that much, and those from the blank were mostly more negative than the measured ones.", "threshold_shift_of_all_cells_V": {"mean": -0.521, "standard_error": 0.086, "cells": 126, "mean_from_the_stack_with_no_layer": -0.262}, "r2SCAN": {"vacuum_step_hafnia_less_silica_eV": -0.717, "slab_gap_eV": 4.443, "highest_filled_state_shares": {"Si": 0.0, "O": 0.96, "Hf": 0.04, "Mg": 0.0, "Li": 0.0}, "lowest_empty_state_shares": {"Si": 0.0, "O": 0.4, "Hf": 0.6, "Mg": 0.0, "Li": 0.0}, "threshold_shift_V": -1.136, "largest_force_left_eV_per_angstrom": 0.114, "dopants": {"Li": {"effective_coordination_number": 2.64, "oxygen_bond_angstrom": 1.844, "share_of_its_oxygens_on_Si": 0.4, "share_of_its_oxygens_on_Hf": 0.8}, "Mg": {"effective_coordination_number": 4.17, "oxygen_bond_angstrom": 2.04, "share_of_its_oxygens_on_Si": 0.42, "share_of_its_oxygens_on_Hf": 0.63}}, "Si_O_Si_bridges": 42, "oxygens_on_one_Si": 12, "O_O_bonds": 0}, "structure_from_the_learned_potentials": {"cell_angstrom": [10.5, 10.5, 28.0], "elements": "Si Si Si O O O O O Si O O O O O O O O O Si O Si O O O Si O O O O O Si O Si O O Si Si O Si Si Si O O O Si O O O Si O O Si O Si Si O O O O O O O O Si O O O Si Si O Si Si Hf O O Hf Hf O Hf O O O O O O Hf O Hf O Hf Hf O O Hf Hf O O O O Hf O O Hf O O O O Hf Hf Hf O Hf O O O O O Hf O O O O O Hf O Hf Hf O Hf O O O Hf O Hf O O O O O Hf O O O O Mg O O O Li O Mg Li Mg Mg O Mg Mg O", "tags": "101000110010010110110100101010110101100011110110011011010001100101011000122122212221121222221212122211121121112211112121112121221111222221211121111111111111111", "positions_angstrom": [[5.205, 6.829, 10.957], [5.356, 6.507, 5.957], [5.498, 1.68, 9.328], [4.18, 5.397, 5.796], [1.628, 4.806, 5.724], [1.114, 8.47, 7.891], [5.24, 2.799, 10.52], [5.198, 3.674, 12.976], [8.049, 5.33, 6.168], [6.78, 2.412, 8.621], [9.979, 8.913, 14.964], [6.089, 2.103, 6.105], [2.906, 4.525, 8.02], [1.239, 9.733, 12.893], [0.042, 10.028, 6.092], [7.625, 3.809, 11.658], [6.492, 6.59, 11.885], [6.75, 5.894, 5.363], [3.17, 5.554, 9.271], [4.367, 0.412, 12.771], [1.043, 8.726, 6.298], [5.636, 7.906, 9.808], [2.514, 9.02, 5.739], [9.442, 9.755, 8.425], [0.299, 1.85, 9.644], [4.476, 9.098, 7.643], [3.956, 7.65, 11.635], [7.927, 3.803, 6.677], [9.766, 6.43, 15.656], [8.487, 1.21, 6.874], [9.024, 3.882, 10.786], [0.385, 0.795, 10.881], [0.017, 8.71, 9.048], [10.397, 4.204, 11.658], [3.513, 2.834, 6.083], [0.199, 9.857, 11.672], [8.862, 7.73, 15.316], [0.571, 7.324, 5.638], [4.574, 1.642, 6.456], [4.758, 7.742, 8.477], [6.18, 3.024, 11.838], [9.346, 2.556, 9.904], [5.627, 0.327, 10.257], [6.718, 1.544, 12.311], [0.358, 5.767, 6.077], [1.499, 2.881, 10.07], [0.744, 8.927, 10.45], [5.62, 6.753, 7.539], [9.351, 6.058, 8.603], [1.928, 5.407, 10.308], [8.814, 5.053, 9.721], [4.083, 9.208, 6.062], [4.55, 5.495, 10.215], [1.471, 4.108, 11.167], [9.804, 0.37, 7.296], [9.604, 7.418, 9.393], [4.896, 7.964, 5.338], [0.142, 5.61, 7.698], [4.504, 1.344, 8.061], [6.512, 9.537, 12.605], [2.569, 3.936, 12.383], [0.369, 1.413, 8.001], [4.37, 0.25, 5.638], [3.756, 4.373, 13.444], [9.456, 5.36, 5.342], [1.866, 6.923, 13.348], [3.315, 7.041, 8.643], [3.407, 7.282, 13.101], [5.7, 0.254, 11.912], [8.207, 6.273, 7.489], [3.06, 4.377, 6.396], [7.349, 2.369, 7.085], [6.089, 5.341, 17.22], [9.923, 5.178, 22.606], [6.426, 7.984, 22.662], [7.973, 7.793, 18.483], [1.176, 9.136, 22.231], [9.925, 10.427, 22.607], [8.174, 3.885, 22.235], [6.44, 4.896, 15.391], [1.175, 7.666, 20.84], [1.173, 5.141, 20.648], [2.924, 5.178, 22.602], [1.136, 1.582, 17.155], [8.032, 8.418, 16.555], [2.925, 1.302, 21.132], [1.776, 10.212, 15.581], [8.177, 9.134, 22.235], [6.422, 2.735, 22.663], [6.424, 1.298, 21.137], [1.174, 3.886, 22.23], [8.172, 2.414, 20.849], [6.472, 1.414, 19.009], [2.926, 6.552, 21.132], [8.301, 2.564, 18.519], [4.683, 10.391, 20.65], [4.746, 9.486, 16.564], [2.926, 7.988, 22.657], [4.68, 5.142, 20.65], [4.675, 3.885, 22.232], [2.782, 9.36, 18.382], [2.949, 6.807, 18.894], [1.296, 7.939, 18.314], [8.175, 7.665, 20.846], [6.2, 6.8, 18.959], [4.721, 1.49, 17.117], [8.174, 5.138, 20.652], [2.937, 5.483, 16.584], [9.737, 5.156, 17.227], [1.474, 8.5, 14.623], [4.677, 7.666, 20.844], [9.922, 1.299, 21.135], [1.79, 7.293, 16.425], [9.396, 1.118, 14.644], [0.021, 9.412, 17.751], [6.598, 3.779, 18.401], [8.174, 10.389, 20.652], [6.329, 0.194, 17.146], [6.424, 5.176, 22.609], [10.043, 1.5, 19.102], [1.293, 4.576, 17.375], [8.298, 1.018, 17.151], [1.173, 10.391, 20.648], [10.355, 0.286, 16.21], [9.928, 7.987, 22.658], [4.547, 8.192, 18.238], [4.678, 9.136, 22.233], [1.172, 2.414, 20.841], [1.054, 2.906, 18.656], [2.896, 2.041, 19.081], [6.423, 9.185, 18.513], [9.793, 3.956, 18.92], [6.426, 6.549, 21.136], [4.675, 2.416, 20.843], [9.924, 6.55, 21.134], [6.425, 10.426, 22.611], [2.926, 10.428, 22.601], [4.193, 4.34, 17.643], [2.923, 2.738, 22.656], [4.596, 6.751, 16.771], [4.811, 2.717, 18.653], [6.662, 0.5, 15.109], [9.925, 2.737, 22.66], [9.99, 6.917, 18.839], [3.639, 8.474, 14.167], [8.085, 0.127, 13.537], [3.196, 4.307, 14.95], [7.878, 7.423, 14.059], [9.173, 9.554, 12.117], [0.842, 0.124, 18.858], [8.779, 3.508, 16.647], [5.055, 9.859, 14.465], [2.6, 0.464, 12.694], [7.778, 8.108, 12.198], [6.49, 5.942, 13.8], [7.975, 6.025, 17.548], [7.985, 2.14, 15.479], [3.031, 0.351, 17.018], [4.325, 5.936, 13.412]]}, "structure_after_r2SCAN": {"cell_angstrom": [10.5, 10.5, 28.0], "elements": "Si Si Si O O O O O Si O O O O O O O O O Si O Si O O O Si O O O O O Si O Si O O Si Si O Si Si Si O O O Si O O O Si O O Si O Si Si O O O O O O O O Si O O O Si Si O Si Si Hf O O Hf Hf O Hf O O O O O O Hf O Hf O Hf Hf O O Hf Hf O O O O Hf O O Hf O O O O Hf Hf Hf O Hf O O O O O Hf O O O O O Hf O Hf Hf O Hf O O O Hf O Hf O O O O O Hf O O O O Mg O O O Li O Mg Li Mg Mg O Mg Mg O", "tags": "101000110010010110110100101010110101100011110110011011010001100101011000122122212221121222221212122211121121112211112121112121221111222221211121111111111111111", "positions_angstrom": [[5.191, 6.777, 10.896], [5.356, 6.507, 5.957], [5.498, 1.67, 9.31], [4.18, 5.397, 5.796], [1.628, 4.806, 5.724], [1.114, 8.47, 7.891], [5.205, 2.771, 10.49], [5.162, 3.608, 12.928], [8.049, 5.33, 6.168], [6.78, 2.412, 8.621], [9.909, 8.856, 14.779], [6.089, 2.103, 6.105], [2.906, 4.525, 8.02], [1.177, 9.725, 12.839], [0.042, 10.028, 6.092], [7.6, 3.752, 11.626], [6.485, 6.494, 11.78], [6.75, 5.894, 5.363], [3.143, 5.554, 9.263], [4.32, 0.34, 12.681], [1.043, 8.726, 6.298], [5.661, 7.881, 9.784], [2.514, 9.02, 5.739], [9.442, 9.755, 8.425], [0.273, 1.856, 9.625], [4.476, 9.098, 7.643], [3.939, 7.621, 11.529], [7.927, 3.803, 6.677], [9.724, 6.351, 15.428], [8.487, 1.21, 6.874], [8.997, 3.863, 10.761], [0.322, 0.801, 10.852], [0.017, 8.71, 9.048], [10.366, 4.174, 11.638], [3.513, 2.834, 6.083], [0.168, 9.849, 11.608], [8.82, 7.657, 15.126], [0.571, 7.324, 5.638], [4.574, 1.642, 6.456], [4.758, 7.742, 8.477], [6.152, 2.972, 11.804], [9.316, 2.563, 9.845], [5.628, 0.295, 10.184], [6.673, 1.485, 12.255], [0.358, 5.767, 6.077], [1.47, 2.884, 10.03], [0.792, 8.938, 10.411], [5.62, 6.753, 7.539], [9.351, 6.058, 8.603], [1.887, 5.411, 10.282], [8.801, 5.064, 9.724], [4.083, 9.208, 6.062], [4.53, 5.446, 10.167], [1.436, 4.099, 11.132], [9.804, 0.37, 7.296], [9.601, 7.42, 9.393], [4.896, 7.964, 5.338], [0.142, 5.61, 7.698], [4.504, 1.344, 8.061], [6.469, 9.45, 12.456], [2.544, 3.886, 12.317], [0.369, 1.413, 8.001], [4.37, 0.25, 5.638], [3.73, 4.33, 13.37], [9.456, 5.36, 5.342], [1.797, 6.875, 13.158], [3.315, 7.041, 8.643], [3.344, 7.221, 12.964], [5.657, 0.195, 11.831], [8.207, 6.273, 7.489], [3.06, 4.377, 6.396], [7.349, 2.369, 7.085], [6.055, 5.203, 17.017], [9.876, 4.985, 22.338], [6.379, 7.792, 22.393], [7.945, 7.649, 18.278], [1.129, 8.943, 21.962], [9.878, 10.234, 22.339], [8.126, 3.692, 21.967], [6.436, 4.77, 15.194], [1.128, 7.473, 20.572], [1.126, 4.948, 20.38], [2.876, 4.985, 22.334], [1.052, 1.546, 16.875], [7.991, 8.321, 16.373], [2.878, 1.109, 20.864], [1.746, 10.116, 15.424], [8.129, 8.942, 21.967], [6.374, 2.542, 22.394], [6.376, 1.106, 20.869], [1.127, 3.693, 21.962], [8.125, 2.221, 20.58], [6.433, 1.254, 18.752], [2.878, 6.359, 20.864], [8.269, 2.434, 18.27], [4.636, 10.198, 20.381], [4.712, 9.364, 16.392], [2.878, 7.795, 22.389], [4.633, 4.949, 20.382], [4.628, 3.692, 21.964], [2.757, 9.222, 18.199], [2.889, 6.621, 18.61], [1.225, 7.856, 18.142], [8.128, 7.472, 20.578], [6.157, 6.651, 18.725], [4.715, 1.376, 16.842], [8.126, 4.945, 20.384], [2.89, 5.444, 16.52], [9.692, 5.024, 16.962], [1.407, 8.4, 14.499], [4.63, 7.473, 20.576], [9.875, 1.106, 20.867], [1.71, 7.205, 16.257], [9.35, 1.048, 14.412], [-0.018, 9.309, 17.534], [6.556, 3.614, 18.152], [8.127, 10.196, 20.384], [6.321, 0.048, 16.942], [6.377, 4.983, 22.341], [10.006, 1.36, 18.84], [1.234, 4.469, 17.18], [8.284, 0.89, 16.906], [1.126, 10.198, 20.38], [10.282, 0.228, 15.998], [9.88, 7.794, 22.39], [4.53, 8.07, 18.042], [4.631, 8.943, 21.965], [1.125, 2.222, 20.573], [1.009, 2.797, 18.421], [2.845, 1.817, 18.793], [6.395, 9.042, 18.315], [9.734, 3.826, 18.665], [6.379, 6.356, 20.868], [4.628, 2.223, 20.574], [9.877, 6.357, 20.866], [6.378, 10.233, 22.343], [2.879, 10.235, 22.332], [4.156, 4.218, 17.474], [2.875, 2.545, 22.388], [4.593, 6.65, 16.562], [4.764, 2.562, 18.399], [6.638, 0.348, 14.917], [9.878, 2.544, 22.391], [9.945, 6.785, 18.615], [3.57, 8.391, 14.048], [8.048, -0.019, 13.394], [3.158, 4.292, 14.862], [7.825, 7.384, 13.882], [9.138, 9.478, 11.964], [0.843, 0.03, 18.601], [8.731, 3.387, 16.392], [5.004, 9.738, 14.322], [2.536, 0.466, 12.8], [7.752, 8.035, 12.003], [6.46, 5.902, 13.675], [7.944, 5.897, 17.328], [7.907, 2.058, 15.215], [3.009, 0.242, 16.842], [4.285, 5.888, 13.266]]}, "run_times": ["melt and quench of 2 cells with the learned potential PET-MAD, 64 runs (159 atoms): 2,486 to 4,878 s each on 4 vCPUs (AMD EPYC, Intel Xeon).", "r²SCAN relaxation, 127 runs (159 atoms): 87 to 1,360 s each on 16 vCPUs (AMD EPYC, Intel Xeon).", "HSE06 single point, 4 runs (159 atoms): 569 to 758 s each on 16 vCPUs (Intel Xeon)."]}